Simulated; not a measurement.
{"kind": "the pinning of a ferroelectric domain wall by a point defect", "material": "PbTiO₃", "phase": "the tetragonal perovskite (P4mm), whose non-polar parent is cubic", "condition": "a bulk crystal with a and b held at SrTiO₃'s measured lattice constant (doi:10.1007/s002690000103) and c relaxed, as in an epitaxial film", "wall": "180° wall on (100)", "defect": "Hf in place of Ti, neutral", "site": "at (0.5, 0.5, 0.5) of the non-polar parent's cell", "method": "Plane-wave PAW DFT at 0 K, with no applied field and no zero-point energy, in our DFT code, whose builds are named with the runs below. The main method is r²SCAN+rVV10, on whose forces the structures were relaxed. The periodic cell has 180 sites and two walls, and is 35 Å long. Its vectors are held at the clean cell's, midway through a step. The defect repeats every 7.8 Å along the wall, one to 65 Å², and every energy is for that area. One wall was put at 4 places, 3.9 Å apart. At each, the defect began on its own site, wherever the switching had carried that, and its diffusion wasn't searched. Deep in a domain the defect lies 9.8 Å or more from either wall. Each time DFT relaxed it, the learned potential PET-MAD then relaxed 11 shaken copies, and DFT tried the lowest other forms that it found, and those from the wall's other places, if any. A wall's stated distance leaves out any slide or lean of under a fifth of a step. At its lowest place, the host's moves and any empty site count from a clean cell whose wall lies only about there, which can shift them by 0.1 Å or more. A climbing elastic band joins each place to the next. It began on the clean wall's path, and on another too where PET-MAD found a lower one from other orders of the moving rows. The wall was held flat, so that all the rows of atoms in one plane reverse together, and PET-MAD proposed the band's steps. A wall that moves row by row meets lower barriers. The values in r²SCAN, PBEsol, LDA and HSE06 are single points on the main method's structures, which tend to agree better than separate relaxations would. In one test such points' barriers in the LDA and HSE06 changed by 15 mJ/m² with the cell's length, or about a fifth of a typical 180° wall's. Our DFT code's energies are on a shifted 3×3×1 k-mesh, where the relaxations and the images of the bands had 2×2×1, at a cutoff of 540 eV (510 in HSE06). Its search for lower electronic states was on for each of those points, which were closed shells, without spin.", "numerical_checks": "For 55 cases in AlN, GaN and ZnO, a cell of 1.5 or 2 times the area, with longer columns, changed 54 bindings by 0.012 eV on average (7% of their mean size, and 0.15 eV at most, though some under 0.04 eV rose by half or more), and one by 0.22 eV, or 46% (GaN's N vacancy with a charge of +3, which took another form in the wider cell). But the barrier through the defect, less the clean wall's, fell in 46 of the 47 that have one, on average by about 100% of its mean size, and in nine enough to change its sign. For three defects in PbTiO₃, at 2.25 times the area, those two changes were 27% and 87%. For six at HfO₂'s Pbca wall, at twice the area, they were 7% and 104%, and for a charged vacancy the second changed sign. At another of HfO₂'s (010) walls three bindings fell by 8 to 38%, most for a charged vacancy that had held the wall partway through a step. So barriers, and such bindings, hold only for the cell that is named. Other walls of fluorites, and the niobates, hadn't been compared so. In 16 cases VASP's bindings on the same structures differed by 4% on average. Three times as many shaken copies changed none of 15 defects in AlN, HfO₂ and PbTiO₃ by over 1 meV, but shakes can miss a lower form altogether. Only fluorites can have had such starts, and the method says if they did. ", "series": ["The 180° wall on (100), in PbTiO₃, a bulk crystal with a and b held at SrTiO₃'s measured lattice constant (doi:10.1007/s002690000103) and c relaxed, as in an epitaxial film, with a defect at (0.5, 0.5, 0.5) of the non-polar parent's cell, in a supercell of 180 sites, changing the defect"], "lab_check": "No measured barrier or binding energy was found, nor any directly measured wall energy, so those are unchecked. The check on walls' widths was missed. In the main method PbTiO₃'s 90° wall has a width 2ξ of 3.5 Å, against 10 to 15 Å imaged at room temperature (65 to 77% less), and its energy of 70 mJ/m² is 40% above an estimate from those images (both as quoted in arXiv:cond-mat/0109257). Its 180° wall on SrTiO₃'s lattice goes from −90% to +90% in 1.4 cells, against 2 to 3 (arXiv:2209.01912). BaTiO₃'s 90° wall couldn't be compared, since its unstrained tetragonal phase is unstable at 0 K. PbTiO₃'s c/a is 1.086 in the main method and 1.167 in plain r²SCAN, against 1.064 at room temperature (2 and 10% more; doi:10.1107/S2052520616005114). Fe paired with an oxygen vacancy pins walls more than Nb does, as the hardening of PZT suggests (PMC5458888).", "frame": "The wall lies in the xy plane, with the domain A above it and B below, and a step moves it upwards, so that B grows. From the non-polar parent, A's cations are shifted against its anions towards +x, and B's towards −x, and at a 90° wall both towards +z as well. A row is a line of atoms along x.", "meanings": "The binding energy is how far the lowest of the wall's places lies below the defect deep in the domain that it prefers. It's about zero or negative for a defect that repels the wall. The highest climb is the largest rise from any place to a later one as the wall passes, where steps beyond those calculated are taken to have the clean barrier.", "binding_energy_eV": {"r²SCAN+rVV10": 0.08, "r²SCAN": 0.082, "PBEsol": 0.07, "LDA": 0.082, "HSE06": 0.104}, "energy_deep_in_B_less_that_deep_in_A_eV": {"r²SCAN+rVV10": 0.0, "r²SCAN": 0.001, "PBEsol": 0.0, "LDA": 0.001, "HSE06": 0.001}, "clean_wall's_barrier_eV": {"r²SCAN+rVV10": 0.335, "r²SCAN": 0.349, "PBEsol": 0.336, "LDA": 0.379, "HSE06": 0.417}, "barrier_of_the_step_through_the_defect_upwards_and_downwards_eV": {"r²SCAN+rVV10": [0.231, 0.23], "r²SCAN": [0.241, 0.241], "PBEsol": [0.237, 0.237], "LDA": [0.275, 0.274], "HSE06": [0.286, 0.285]}, "highest_climb_to_pass_the_defect_upwards_and_downwards_eV": {"r²SCAN+rVV10": [0.415, 0.415], "r²SCAN": [0.431, 0.431], "PBEsol": [0.407, 0.406], "LDA": [0.463, 0.461], "HSE06": [0.522, 0.521]}, "agreement": "The methods agree on the sign of the defect's binding energy to the wall, and span 33% of the largest value. The methods agree on the sign of the barrier of the step through the defect, as the mean of its two directions, less the clean wall's, and span 25% of the largest value. The methods agree on the sign of the highest climb to pass the defect, in the harder direction, less the clean wall's barrier, and span 32% of the largest value.", "as_the_wall_passes": {"states": ["defect deep in A", "wall 5.9 Å below the defect", "top of band 1", "wall 2.0 Å below the defect", "top of band 2", "wall 2.0 Å above the defect", "top of band 3", "wall 5.9 Å above the defect", "defect deep in B"], "energies_eV": {"r²SCAN+rVV10": [0.0, 0.0, 0.29, -0.08, 0.151, -0.079, 0.29, 0.001, 0.0], "r²SCAN": [0.0, 0.0, 0.3, -0.082, 0.159, -0.082, 0.301, 0.001, 0.001], "PBEsol": [0.0, 0.0, 0.294, -0.07, 0.167, -0.07, 0.294, 0.0, 0.0], "LDA": [0.0, 0.0, 0.322, -0.082, 0.192, -0.082, 0.322, 0.001, 0.001], "HSE06": [0.0, 0.0, 0.35, -0.104, 0.182, -0.103, 0.35, 0.0, 0.001]}}, "in_r²SCAN+rVV10": {"clean_wall_energy_mJ_per_m2": 177, "single_domain": {"lattice_Å": {"a": 3.905, "c": 4.133}, "tensile_stress_GPa": {"a": 1.4, "c": 0.0}, "change_of_polarisation_as_the_wall_passes_by_Berry_phases_µC_per_cm2": 180.6}, "deep_in_A": {"Hf in place of Ti": {"distances_to_the_nearest_counter_ions_Å": [1.96, 2.05, 2.05, 2.06, 2.07, 2.3], "Bader_charge": 2.66}, "furthest_move_of_a_host_atom": "O, by 0.14 Å"}, "deep_in_B": {"Hf in place of Ti": {"distances_to_the_nearest_counter_ions_Å": [1.96, 2.05, 2.05, 2.06, 2.07, 2.3], "Bader_charge": 2.67}, "furthest_move_of_a_host_atom": "O, by 0.14 Å"}, "at_the_lowest_of_the_wall's_places": {"Hf in place of Ti": {"distances_to_the_nearest_counter_ions_Å": [2.02, 2.03, 2.05, 2.06, 2.07, 2.23], "Bader_charge": 2.68}, "furthest_move_of_a_host_atom": "Pb, by 0.17 Å"}}, "from_the_last_filled_level_to_the_first_empty_one_on_the_k-mesh_deep_in_A_deep_in_B_and_at_the_lowest_place_eV": {"r²SCAN+rVV10": [2.44, 2.44, 2.43], "HSE06": [3.33, 3.33, 3.32], "with_the_walls_and_no_defect": {"r²SCAN+rVV10": 2.45, "HSE06": 3.34}}, "structure_in_r²SCAN+rVV10": {"about": "The atoms within 3.9 Å of the defect at the lowest of the wall's places, in Å from it.", "atoms": ["Hf 0.000 0.000 0.000", "O -0.195 2.008 0.047", "O 2.025 -0.085 -0.038", "O 0.016 -0.091 -2.046", "O -0.214 -2.049 0.044", "O -0.230 -0.039 2.056", "O -2.227 -0.036 -0.046", "Pb 2.026 -1.755 -1.990", "Pb -1.826 -1.996 2.013", "Pb -1.828 2.022 2.009", "Pb -2.284 -1.814 -1.985", "Pb 1.955 2.134 -2.026", "Pb 2.353 -1.930 1.956", "Pb 2.346 1.974 1.977", "Pb -2.232 2.141 -1.963"]}, "run_times": ["r²SCAN+rVV10 relaxation of the unit cell in our DFT code, with starts or steps proposed by the learned potential PET-MAD, and its Berry phases, 2 runs (5 atoms): 31 to 37 s each on 8 vCPUs (AMD EPYC).", "r²SCAN+rVV10 relaxations and elastic bands of a clean wall in our DFT code, with starts or steps proposed by the learned potential PET-MAD (45 atoms): 1,074 s on 8 vCPUs (AMD EPYC).", "r²SCAN+rVV10 single points in our DFT code, with a search for lower electronic states (45 atoms): 263 s on 8 vCPUs (AMD EPYC).", "r²SCAN+rVV10 relaxations and elastic bands of the clean wall in the defect's cell, in our DFT code, with starts or steps proposed by the learned potential PET-MAD (180 atoms): 1,959 s on 16 vCPUs (AMD EPYC).", "r²SCAN+rVV10 relaxations of the defect with the wall at one place, in our DFT code, with starts or steps proposed by the learned potential PET-MAD, 6 runs (180 atoms): 292 to 609 s each on 16 vCPUs (AMD EPYC, Intel Xeon).", "r²SCAN+rVV10 relaxations in our DFT code, where the defect's forms at the wall's places differed, from each other's: 9 s on 16 vCPUs (AMD EPYC).", "r²SCAN+rVV10 elastic bands of one step of the wall, in our DFT code, with starts or steps proposed by the learned potential PET-MAD, 3 runs (180 atoms): 1,121 to 1,469 s each on 16 vCPUs (AMD EPYC, Intel Xeon).", "r²SCAN+rVV10 single points in our DFT code, with a search for lower electronic states, 2 runs (180 atoms): 2,057 to 7,231 s each on 16 vCPUs (AMD EPYC, Intel Xeon Platinum 8259CL).", "r²SCAN single points in our DFT code, with a search for lower electronic states, 2 runs (180 atoms): 1,977 to 3,369 s each on 16 vCPUs (AMD EPYC, Intel Xeon 6975P-C).", "PBEsol single points in our DFT code, with a search for lower electronic states, 2 runs (180 atoms): 955 to 1,201 s each on 16 vCPUs (Intel Xeon, Intel Xeon 6975P-C).", "LDA single points in our DFT code, with a search for lower electronic states, 2 runs (180 atoms): 327 to 1,227 s each on 16 vCPUs (AMD EPYC, Intel Xeon 6975P-C).", "HSE06 single points in our DFT code, with a search for lower electronic states, 2 runs (180 atoms): 246 to 435 s each on one H100."]}